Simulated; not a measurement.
{"formula": "Tl4Y3NpTe8", "space_group": "R-3m", "property": "Mössbauer parameters", "of": {"nucleus": "237Np"}, "method": {"name": "r²SCAN+rVV10", "program": "dft", "known_error": "In our tests its isomer shifts missed 6 measured ones by 6 mm/s on average, of a range of 92."}, "notes": ["The parameters are for atoms at rest. They are calculated with harder PAW data than usual. Velocities are for the γ ray of 59.54 keV. The coupling is eQVzz, for the ground level's tabulated quadrupole moment Q of +3886 mb (Stone, IAEA, INDC(NDS)-0833, 2021).", "The isomer shift is against NpAl₂, from the density at the nucleus by a straight line that is fitted to the measured shifts of 6 sites. So few sites, of which only one is in a metal, make the known error itself unsure. The one of Np(VI) was missed by 16 mm/s when it was left out of the fit. We haven't compared this nucleus's calculated couplings with measured ones.", "Spin–orbit coupling is left out, which can move the gradients at and beside Tl, Np and Te. In our tests it moved some heavy elements' by next to nothing, and Bi's in Bi₂Se₃ by over half.", "The gradients are those of the magnetic state, whose order, uneven filling of the orbitals or slight distortion can give a site a gradient or an asymmetry that the structure's symmetry forbids.", "The remaining notes are on the crystal's structure and ground state.", "A partly filled 5f shell has several states in r²SCAN, and a calculation can end in one that is up to 0.1 eV per atom above the lowest, with another gap and another ranking of the magnetic orders.", "The ground state's moments on neptunium are the spins alone, without the orbital moments that spin–orbit coupling brings. The real moments on neptunium, and their order, may be quite different, or they may vanish.", "The ground state's band edges weren't searched for again with spin–orbit coupling, so its gap with that may be too wide. The ground state's two gaps alone don't show whether spin–orbit coupling has inverted the bands.", "With moments on an open 5f shell, the gap in r²SCAN+rVV10 was typically one to two thirds of HSE06's in our tests, both without spin–orbit coupling, which may narrow them.", "With spin–orbit coupling a gap in r²SCAN+rVV10 is usually too narrow, unless the bands are inverted, so it needn't be nearer the real one than the gap without.", "r²SCAN+rVV10 can choose the wrong magnetic order, or give one to a crystal that really has none."], "caution": "The crystal's structure or ground state is in some doubt; see the notes after the results.", "structure": {"cell": {"a": 8.891, "c": 24.205}, "sites": [["Tl", "3a", 0, 0, 0], ["Tl", "9e", 0.5, 0, 0], ["Y", "9d", 0.5, 0, 0.5], ["Np", "3b", 0, 0, 0.5], ["Te", "6c", 0, 0, 0.2384], ["Te", "18h", 0.1639, 0.8361, 0.0942]], "relaxed_in": "r²SCAN+rVV10", "starting_structure": "a calculated one from the Alexandria database"}, "values": {"sites": {"Np": {"isomer_shift_mm_per_s": 23, "quadrupole_coupling_mm_per_s": null}}}, "ground_state": {"method": "r²SCAN+rVV10", "program": "dft", "energy_above_hull_meV_per_atom": 2, "magnetic_order": "antiferromagnetic", "kind_of_order_is_decided_in_this_method": false}, "notes_on_the_results": {"notes": ["At Np the calculation gives a quadrupole coupling eQVzz of +7.39 mm/s, from Vzz = +3.78 along c and η = 0, with Vzz in 10²¹ V/m².", "No quadrupole coupling is given as a value, since the f shell may be partly filled, and this calculation can't be relied on for which of its orbitals are filled.", "No hyperfine field is given, since at Np it usually comes mostly from the 5f electrons' orbital moment, which needs spin–orbit coupling.", "The remaining notes are on the crystal's structure and ground state.", "The magnetic order is undecided, since the lowest states are too close to rank with confidence. The spins lie 8.9 Å or more apart and hardly couple, so they would be paramagnetic at all but the lowest temperatures."]}, "run_times": {"this_property": ["r²SCAN+rVV10 single point with electric field gradients (32 atoms, 49 k-points, spin-polarised, 800 eV cutoff): 7.4 min on 32 vCPUs (Intel Xeon)."]}}